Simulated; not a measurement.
{"formula": "C13H15FN2O3", "space_group": "P-1", "property": "refractive index and optical absorption", "method": {"name": "r²SCAN+rVV10 by independent particles, moved to HSE06's gap, without excitons, local fields, phonons or spin–orbit coupling", "program": "dft", "known_error": "In our tests on three crystals of molecules or rare-gas atoms the refractive index was 6 to 9% too high, partly because their relaxed cells are denser than the measured ones."}, "notes": ["Local fields, which are strong in a molecule or a molecular ion, would lower the index most along its bonds, and can halve the birefringence, though they hardly changed a carbonate's.", "The onsets rest on HSE06's gap, which is too narrow in such crystals, and leave out excitons, which lower a real edge and so take back much of that error, or reverse it. In our two tests, that gap lay 0.3 and 0.4 eV above the measured edge of absorption.", "Coordinates of k are in the reciprocal axes of the conventional cell.", "The remaining notes are on the crystal's structure and ground state.", "In a crystal of molecules, the gap in r²SCAN+rVV10 was typically 35 to 45% narrower than by G₀W₀ in our tests."], "structure": {"cell": {"a": 6.533, "b": 7.855, "c": 12.06, "alpha": 78.7, "beta": 80.45, "gamma": 80.96}, "sites": [["C", "2i", 0.0065, 0.1485, 0.3211], ["C", "2i", 0.038, 0.8804, 0.7818], ["C", "2i", 0.1121, 0.1429, 0.1226], ["C", "2i", 0.1515, 0.3991, 0.824], ["C", "2i", 0.1977, 0.1941, 0.3325], ["C", "2i", 0.2, 0.3587, 0.6179], ["C", "2i", 0.2619, 0.4341, 0.9175], ["C", "2i", 0.3057, 0.1898, 0.1315], ["C", "2i", 0.3025, 0.3893, 0.714], ["C", "2i", 0.3482, 0.212, 0.2371], ["C", "2i", 0.4014, 0.7012, 0.1683], ["C", "2i", 0.5038, 0.7398, 0.264], ["C", "2i", 0.4804, 0.1992, 0.0335], ["H", "2i", 0.0216, 0.5025, 0.8074], ["H", "2i", 0.0795, 0.1207, 0.0418], ["H", "2i", 0.0876, 0.2744, 0.8511], ["H", "2i", 0.0659, 0.4582, 0.6027], ["H", "2i", 0.1875, 0.9172, 0.7885], ["H", "2i", 0.1584, 0.4329, 0.9981], ["H", "2i", 0.2292, 0.2114, 0.4145], ["H", "2i", 0.1467, 0.23, 0.6379], ["H", "2i", 0.2729, 0.8019, 0.1469], ["H", "2i", 0.3131, 0.5643, 0.8928], ["H", "2i", 0.3409, 0.5748, 0.1944], ["H", "2i", 0.3131, 0.3642, 0.54], ["H", "2i", 0.3922, 0.7369, 0.3423], ["H", "2i", 0.4996, 0.2434, 0.2453], ["H", "2i", 0.5504, 0.8713, 0.24], ["O", "2i", 0.1236, 0.8158, 0.4943], ["O", "2i", 0.3121, 0.9294, 0.5853], ["O", "2i", 0.3501, 0.8916, 0.9525], ["N", "2i", 0.1549, 0.8672, 0.5792], ["N", "2i", 0.4455, 0.3054, 0.9343], ["F", "2i", 0.3719, 0.5588, 0.6785]], "relaxed_in": "r²SCAN+rVV10", "starting_structure": "a measured one from the Crystallography Open Database"}, "values": {"refractive_index_at_long_wavelengths": 1.72, "electronic_permittivity": 2.96, "refractive_index_at_589_nm": 1.77, "refractive_index_at_589_nm_by_polarisation": {"at 21° from b": 1.59, "at 31° from a": 1.8, "at 39° from c": 1.89}, "birefringence_at_long_wavelengths": 0.241, "birefringence_at_589_nm": 0.294, "abbe_number": 20, "onset_of_direct_absorption_at_1_per_μm_eV": 3.5, "onset_above_band_gap_eV": 0.04, "onset_of_direct_absorption_at_10_per_μm_eV": 3.74, "direct_absorption_at_589_nm_per_μm": 0, "efficiency_of_an_ideal_solar_cell_0.5_μm_thick_by_direct_absorption_percent": 1.2}, "ground_state": {"method": "r²SCAN+rVV10", "program": "dft", "energy_above_hull_meV_per_atom": 284, "magnetic_order": "none"}, "notes_on_the_results": {"notes": ["Every transition is moved up by 0.99 eV, which makes the least direct gap 3.46 eV, as in HSE06. That is also its band gap.", "The transition across r²SCAN+rVV10's least direct gap, at the zone-boundary point k = (0.5, 0.5, 0.5), is weak: its Kane energy 2|p|²/m is 0.04 eV, as a mean over polarisations. The first transition at that point whose mean Kane energy is 1 eV or more lies 2.01 eV higher.", "Some polarisation reaches 1 per μm at 3.46 eV, and each has done so by 4.42 eV. But they don't all reach it at once until 5.39 eV.", "Up to 10 eV, the mean ε₂, smoothed by 0.1 eV, has 5 peaks, of which the lowest in energy and the most prominent are 1.3 at 3.9 eV, 1.7 at 4.8 eV, 2.5 at 5.6 eV and 2.8 at 6.7 eV.", "The remaining notes are on the crystal's structure and ground state.", "Its volume ends 8% smaller than in the measured structure from which it began. The calculation leaves out thermal and zero-point expansion."]}, "run_times": {"this_property": ["HSE06 single point with band energies (68 atoms, 18 k-points, bands at 6 k-points): 46 s on 32 vCPUs (Intel Xeon).", "r²SCAN+rVV10 single point with independent-particle optics (68 atoms, 32 k-points, 254 bands, k·p interpolation between the k-points): 50 s on 16 vCPUs (Intel Xeon).", "r²SCAN+rVV10 single point with independent-particle optics (68 atoms, 32 k-points, 1 k-point for the optics, 86 empty bands): 24 s on 16 vCPUs (AMD EPYC).", "Together these used 44 vCPU-minutes."]}}